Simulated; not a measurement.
{"material": "PdCu₃ on ZnO(10-10)", "family": "contacts to zinc oxide and gallium oxide", "design": {"semiconductor": "ZnO", "face": "(10-10)", "contact": "PdCu3"}, "name": "PdCu₃ on ZnO(10-10)", "semiconductor": "ZnO", "semiconductor_face": "(10-10)", "contact": "PdCu3", "contact_structure": "relaxed from COD 5910109", "contact_space_group": "Pm-3m", "spin": "none, so any magnetic order is left out", "terminating_element": null, "segregated_element": null, "method": "Periodic cells of alternating semiconductor and contact, each with two interfaces and its own orientation of the contact, which takes the strain. The learned potential PET-MAD chose each cell's endings and arrangement. Our DFT code then relaxed all but the semiconductor's middle in r²SCAN (PAW, 480 eV). A barrier joins r²SCAN's Fermi level to the bulk's HSE06 band edges through the electrostatic potential in that middle, with spin–orbit coupling in the valence edge. It and the interface energy are means of the cell's two interfaces. The interface energy is against the bulk semiconductor and the strained contact, whose strain energy is the learned potential's, at the chemical potentials given, which are in the middle of any range that is left free, and against the pure element for any added atoms. That with no reservoir has each cell at the potentials that favour it least, of those that the two crystals allow. A relaxation has settled once its forces are under 0.12 eV/Å and the next step promises under 0.03 eV, or once they are under 0.35 eV/Å and two steps have gained under 0.03 eV.", "check_against_measurements": {"summary": "This method failed its comparison with measurements on such contacts. Against published electron barriers of 28 contacts on ZnO and β-Ga₂O₃, it was 0.57 eV off (root mean square), and 0.28 eV too low on average. The difference between two contacts was 0.75 eV off, which is worse than the 0.25 eV of predicting none, as it makes barriers vary with the metal far more than measured ones do. Compounds and interface energies are unchecked. That comparison came before the search was made to favour stoichiometric faces, and a rerun of most of its cases was still worse than predicting none. The calculated gaps of ZnO and β-Ga₂O₃ are only 2.50 and 4.19 eV, against a measured 3.35 (as quoted in Allen's thesis, University of Canterbury, 2008) and 4.88 (as quoted by Mock et al., Physical Review B 96, 245205, 2017), so hole barriers are probably too low. So these values are this method's, and aren't known to be a real contact's.", "properties": {}}, "notes": ["with one cell, the barrier is that of the arrangement found, and another search could give a different one", "every interface is clean and at 0 K; the search lets the outer 3 to 4 Å of each crystal mix, which for a reactive metal can take up most or all of the contact, as that may be only 11 Å thick", "the search is short and can miss the lowest arrangement, and the barriers have no image lowering or band bending", "the k-mesh is shifted to leave out the zone's centre, so states at a band's very edge aren't sampled; a negative barrier means that the Fermi level lies in the band, and its size is rough", "VASP supplied the band edges' small steps from the k-mesh to the true extrema, and the spin–orbit shift", "in choosing the cells, any more or less O than a stoichiometric face has was priced at whichever end of the semiconductor's range of chemical potentials favours it least"], "electron_barrier_eV": 0.51, "hole_barrier_eV": 1.99, "hse06_band_gap_eV": 2.5, "interface_energy_J_per_m2": 1.42, "interface_energy_with_no_reservoir_J_per_m2": 1.51, "values_are": "means over the cells", "cells_without_a_result": 0, "barrier_standard_error_eV": 0.27, "barrier_standard_error_is": "from the 0.27 eV by which such a contact's cells usually scatter", "chemical_potentials_against_the_elements_eV": {"Zn": -1.64, "O": -1.64, "Pd": -0.2, "Cu": -0.07}, "cells": [{"contact_face": "(100)", "contact_strains_percent": [0.6, -6.5], "area_angstrom2": 50.8, "formula": "Cu40O48Pd16Zn48", "electron_barrier_eV": 0.51, "hole_barrier_eV": 1.99, "interface_energy_J_per_m2": 1.42, "k_mesh": [6, 4, 1], "largest_force_eV_per_angstrom": 0.077, "relaxation_settled": true, "thickest_mixed_layer_angstrom": 0.0, "contact_atoms": 56, "contact_atoms_over_3.6_angstrom_from_the_semiconductors": 40, "structure_from_the_learned_potential": {"lattice_angstrom": [[0.0, 5.226, 0.0], [-9.716, 0.0, 0.0], [1.119, -2.544, 36.312]], "species": ["Cu", "Cu", "Cu", "Cu", "Cu", "Cu", "Cu", "Cu", "Cu", "Pd", "Pd", "Pd", "Pd", "Cu", "Cu", "Cu", "O", "Zn", "O", "Zn", "O", "Zn", "Zn", "O", "Zn", "O", "Zn", "O", "O", "Zn", "O", "Zn", "O", "Zn", "O", "O", "O", "Zn", "Zn", "Zn", "Zn", "O", "Zn", "O", "Zn", "O", "Zn", "O", "Zn", "O", "Zn", "O", "Zn", "O", "Zn", "O", "Zn", "O", "Zn", "O", "Zn", "O", "Zn", "O", "Zn", "O", "Zn", "O", "Zn", "O", "Zn", "O", "Zn", "O", "Zn", "O", "Zn", "O", "Zn", "O", "Zn", "O", "Zn", "O", "Zn", "O", "Zn", "O", "Zn", "Zn", "Zn", "O", "O", "O", "Zn", "O", "Zn", "O", "Zn", "O", "Zn", "O", "O", "Zn", "O", "Zn", "Zn", "O", "Zn", "Zn", "O", "O", "Cu", "Cu", "Pd", "Pd", "Cu", "Pd", "Pd", "Cu", "Cu", "Cu", "Cu", "Cu", "Cu", "Cu", "Cu", "Cu", "Pd", "Pd", "Pd", "Pd", "Cu", "Cu", "Cu", "Cu", "Cu", "Cu", "Cu", "Cu", "Cu", "Cu", "Cu", "Cu", "Pd", "Pd", "Pd", "Pd", "Cu", "Cu", "Cu", "Cu"], "cartesian_positions_angstrom": [[-7.511, 4.93, -14.446], [-2.643, 4.827, -14.407], [-5.088, 4.878, -14.434], [-0.233, 4.804, -14.337], [-5.108, 2.308, -14.324], [-0.236, 2.308, -14.297], [-7.534, 2.39, -14.287], [-2.715, 2.289, -14.285], [-1.437, 1.07, -12.566], [-8.674, 0.759, -12.521], [-3.881, 0.579, -12.466], [-1.552, 3.688, -12.384], [-6.345, 4.198, -12.371], [-6.261, 1.553, -12.33], [-8.721, 3.301, -12.235], [-4.062, 3.108, -12.181], [-8.132, 3.253, -10.281], [-1.641, 5.259, -10.255], [-4.814, 3.252, -10.266], [-4.898, 5.227, -10.22], [-1.618, 3.296, -10.185], [-8.065, 5.217, -10.199], [-6.478, 2.632, -9.398], [-0.002, 0.637, -9.337], [-0.012, 2.61, -9.34], [-3.256, 0.642, -9.32], [-3.216, 2.614, -9.319], [-6.479, 0.656, -9.281], [-6.478, 3.239, -7.503], [-0.005, 5.215, -7.454], [-9.711, 3.239, -7.466], [-3.24, 5.216, -7.441], [-3.24, 3.242, -7.452], [-6.479, 5.212, -7.411], [-1.618, 0.634, -6.539], [-8.105, 0.632, -6.532], [-4.856, 0.634, -6.527], [-8.089, 2.613, -6.544], [-4.868, 2.613, -6.542], [-1.614, 2.615, -6.53], [-4.857, 0.002, -4.655], [-4.86, 3.246, -4.675], [-1.619, 0.006, -4.663], [-1.619, 3.25, -4.667], [-8.099, 0.002, -4.659], [-8.095, 3.246, -4.678], [-6.478, 2.62, -3.74], [-6.478, 0.64, -3.74], [-3.239, 2.62, -3.74], [-3.239, 0.64, -3.74], [0.0, 2.62, -3.74], [0.0, 0.64, -3.74], [-3.239, 0.008, -1.87], [-3.239, 3.253, -1.87], [0.0, 0.008, -1.87], [0.0, 3.253, -1.87], [-6.478, 0.008, -1.87], [-6.478, 3.253, -1.87], [-4.858, 2.62, -0.935], [-4.858, 0.64, -0.935], [-1.619, 2.62, -0.935], [-1.619, 0.64, -0.935], [-8.097, 2.62, -0.935], [-8.097, 0.64, -0.935], [-1.619, 0.008, 0.935], [-1.619, 3.253, 0.935], [-8.097, 0.008, 0.935], [-8.097, 3.253, 0.935], [-4.858, 0.008, 0.935], [-4.858, 3.253, 0.935], [-3.239, 2.62, 1.87], [-3.239, 0.64, 1.87], [0.0, 2.62, 1.87], [0.0, 0.64, 1.87], [-6.478, 2.62, 1.87], [-6.478, 0.64, 1.87], [0.0, 0.008, 3.74], [0.0, 3.253, 3.74], [-6.478, 0.008, 3.74], [-6.478, 3.253, 3.74], [-3.239, 0.008, 3.74], [-3.239, 3.253, 3.74], [-1.62, 2.616, 4.655], [-1.617, 0.636, 4.673], [-8.095, 2.617, 4.662], [-8.1, 0.634, 4.68], [-4.858, 2.62, 4.662], [-4.86, 0.64, 4.664], [-4.87, 5.234, 6.528], [-1.606, 5.232, 6.54], [-8.109, 5.231, 6.55], [-1.614, 3.252, 6.525], [-8.089, 3.249, 6.536], [-4.858, 3.254, 6.534], [-9.715, 2.604, 7.42], [-3.24, 0.639, 7.44], [-3.234, 2.613, 7.432], [-6.485, 0.634, 7.47], [-6.468, 2.61, 7.453], [-0.003, 0.63, 7.513], [-3.27, 5.241, 9.301], [-9.713, 3.273, 9.293], [-3.21, 3.27, 9.306], [-6.469, 5.239, 9.349], [-6.459, 3.265, 9.334], [-0.012, 5.248, 9.41], [-8.109, 2.611, 10.173], [-4.862, 0.702, 10.187], [-1.578, 2.628, 10.235], [-4.815, 2.668, 10.26], [-1.678, 0.646, 10.273], [-8.075, 0.652, 10.283], [-2.589, 0.372, 12.118], [-7.594, 0.724, 12.239], [-2.825, 3.075, 12.392], [-5.054, 1.136, 12.392], [-0.442, 4.037, 12.433], [-0.314, 1.467, 12.428], [-7.702, 3.409, 12.522], [-5.224, 3.754, 12.53], [-3.926, 4.929, 14.265], [-8.829, 5.04, 14.295], [-6.406, 4.96, 14.294], [-1.548, 5.056, 14.334], [-6.406, 2.234, 14.329], [-1.548, 2.413, 14.429], [-3.998, 2.275, 14.435], [-8.85, 2.359, 14.44], [-2.763, 3.7, 16.255], [-0.334, 1.062, 16.286], [-7.609, 3.676, 16.228], [-5.195, 0.953, 16.258], [-2.763, 1.07, 16.28], [-0.328, 3.699, 16.275], [-7.621, 1.052, 16.279], [-5.191, 3.588, 16.226], [-3.979, 4.944, 18.157], [-1.547, 2.367, 18.169], [-8.832, 4.959, 18.153], [-6.407, 2.352, 18.142], [-1.548, 4.964, 18.164], [-8.834, 2.375, 18.17], [-6.411, 4.94, 18.154], [-3.979, 2.348, 18.141], [-2.758, 3.672, 20.061], [-0.326, 0.992, 20.05], [-7.628, 3.704, 20.079], [-5.19, 1.03, 20.031], [-2.759, 1.044, 20.029], [-0.331, 3.622, 20.094], [-7.618, 1.077, 20.031], [-5.192, 3.667, 20.04]]}, "structure_relaxed_in_r2scan": {"lattice_angstrom": [[0.0, 5.226, 0.0], [-9.716, 0.0, 0.0], [1.112, -2.549, 36.366]], "species": ["Cu", "Cu", "Cu", "Cu", "Cu", "Cu", "Cu", "Cu", "Cu", "Pd", "Pd", "Pd", "Pd", "Cu", "Cu", "Cu", "O", "Zn", "O", "Zn", "O", "Zn", "Zn", "O", "Zn", "O", "Zn", "O", "O", "Zn", "O", "Zn", "O", "Zn", "O", "O", "O", "Zn", "Zn", "Zn", "Zn", "O", "Zn", "O", "Zn", "O", "Zn", "O", "Zn", "O", "Zn", "O", "Zn", "O", "Zn", "O", "Zn", "O", "Zn", "O", "Zn", "O", "Zn", "O", "Zn", "O", "Zn", "O", "Zn", "O", "Zn", "O", "Zn", "O", "Zn", "O", "Zn", "O", "Zn", "O", "Zn", "O", "Zn", "O", "Zn", "O", "Zn", "O", "Zn", "Zn", "Zn", "O", "O", "O", "Zn", "O", "Zn", "O", "Zn", "O", "Zn", "O", "O", "Zn", "O", "Zn", "Zn", "O", "Zn", "Zn", "O", "O", "Cu", "Cu", "Pd", "Pd", "Cu", "Pd", "Pd", "Cu", "Cu", "Cu", "Cu", "Cu", "Cu", "Cu", "Cu", "Cu", "Pd", "Pd", "Pd", "Pd", "Cu", "Cu", "Cu", "Cu", "Cu", "Cu", "Cu", "Cu", "Cu", "Cu", "Cu", "Cu", "Pd", "Pd", "Pd", "Pd", "Cu", "Cu", "Cu", "Cu"], "cartesian_positions_angstrom": [[-7.504, 4.936, -14.468], [-2.634, 4.838, -14.42], [-5.087, 4.888, -14.45], [-0.235, 4.816, -14.359], [-5.095, 2.318, -14.333], [-0.23, 2.319, -14.307], [-7.527, 2.395, -14.305], [-2.701, 2.296, -14.3], [-1.429, 1.041, -12.608], [-8.667, 0.757, -12.534], [-3.878, 0.594, -12.478], [-1.553, 3.664, -12.376], [-6.346, 4.188, -12.385], [-6.261, 1.545, -12.354], [-8.706, 3.283, -12.225], [-4.079, 3.105, -12.16], [-8.131, 3.274, -10.262], [-1.65, 5.287, -10.276], [-4.816, 3.276, -10.243], [-4.897, 5.251, -10.242], [-1.622, 3.33, -10.157], [-8.075, 5.235, -10.212], [-6.478, 2.635, -9.4], [-0.009, 0.652, -9.329], [-0.015, 2.626, -9.342], [-3.261, 0.658, -9.307], [-3.218, 2.63, -9.317], [-6.482, 0.662, -9.274], [-6.479, 3.244, -7.496], [-0.007, 5.221, -7.463], [-9.712, 3.248, -7.453], [-3.241, 5.221, -7.448], [-3.242, 3.25, -7.436], [-6.479, 5.217, -7.421], [-1.62, 0.638, -6.531], [-8.107, 0.635, -6.527], [-4.858, 0.637, -6.52], [-8.089, 2.614, -6.546], [-4.871, 2.615, -6.542], [-1.614, 2.618, -6.531], [-4.857, 0.001, -4.659], [-4.861, 3.249, -4.669], [-1.619, 0.005, -4.667], [-1.619, 3.253, -4.661], [-8.099, 0.002, -4.663], [-8.095, 3.249, -4.672], [-6.478, 2.62, -3.74], [-6.478, 0.64, -3.74], [-3.239, 2.62, -3.74], [-3.239, 0.64, -3.74], [0.0, 2.62, -3.74], [0.0, 0.64, -3.74], [-3.239, 0.008, -1.87], [-3.239, 3.253, -1.87], [0.0, 0.008, -1.87], [0.0, 3.253, -1.87], [-6.478, 0.008, -1.87], [-6.478, 3.253, -1.87], [-4.858, 2.62, -0.935], [-4.858, 0.64, -0.935], [-1.619, 2.62, -0.935], [-1.619, 0.64, -0.935], [-8.097, 2.62, -0.935], [-8.097, 0.64, -0.935], [-1.619, 0.008, 0.935], [-1.619, 3.253, 0.935], [-8.097, 0.008, 0.935], [-8.097, 3.253, 0.935], [-4.858, 0.008, 0.935], [-4.858, 3.253, 0.935], [-3.239, 2.62, 1.87], [-3.239, 0.64, 1.87], [0.0, 2.62, 1.87], [0.0, 0.64, 1.87], [-6.478, 2.62, 1.87], [-6.478, 0.64, 1.87], [0.0, 0.008, 3.74], [0.0, 3.253, 3.74], [-6.478, 0.008, 3.74], [-6.478, 3.253, 3.74], [-3.239, 0.008, 3.74], [-3.239, 3.253, 3.74], [-1.62, 2.614, 4.656], [-1.616, 0.637, 4.666], [-8.095, 2.615, 4.666], [-8.1, 0.636, 4.674], [-4.859, 2.618, 4.663], [-4.86, 0.641, 4.658], [-4.87, 5.233, 6.527], [-1.603, 5.228, 6.539], [-8.109, 5.228, 6.549], [-1.613, 3.251, 6.515], [-8.088, 3.248, 6.531], [-4.857, 3.254, 6.525], [-9.716, 2.603, 7.426], [-3.238, 0.64, 7.42], [-3.233, 2.61, 7.433], [-6.486, 0.637, 7.454], [-6.465, 2.61, 7.458], [-0.001, 0.629, 7.503], [-3.269, 5.245, 9.293], [-9.709, 3.27, 9.284], [-3.202, 3.276, 9.285], [-6.468, 5.244, 9.347], [-6.452, 3.27, 9.323], [-0.012, 5.242, 9.41], [-8.099, 2.614, 10.177], [-4.858, 0.724, 10.145], [-1.579, 2.638, 10.252], [-4.804, 2.683, 10.272], [-1.676, 0.658, 10.239], [-8.075, 0.661, 10.265], [-2.566, 0.381, 12.089], [-7.6, 0.732, 12.235], [-2.831, 3.101, 12.392], [-5.04, 1.096, 12.372], [-0.45, 4.027, 12.466], [-0.31, 1.458, 12.429], [-7.715, 3.429, 12.518], [-5.238, 3.708, 12.569], [-3.937, 4.92, 14.269], [-8.835, 5.052, 14.303], [-6.41, 4.971, 14.29], [-1.561, 5.065, 14.336], [-6.406, 2.246, 14.325], [-1.544, 2.425, 14.424], [-4.006, 2.275, 14.428], [-8.854, 2.371, 14.444], [-2.768, 3.698, 16.262], [-0.338, 1.055, 16.288], [-7.614, 3.692, 16.236], [-5.196, 0.949, 16.26], [-2.766, 1.072, 16.282], [-0.333, 3.69, 16.281], [-7.623, 1.07, 16.275], [-5.196, 3.583, 16.238], [-3.978, 4.945, 18.174], [-1.547, 2.365, 18.187], [-8.83, 4.97, 18.169], [-6.409, 2.351, 18.159], [-1.55, 4.964, 18.179], [-8.833, 2.377, 18.186], [-6.412, 4.947, 18.171], [-3.979, 2.342, 18.16], [-2.759, 3.679, 20.094], [-0.33, 0.988, 20.08], [-7.628, 3.711, 20.108], [-5.192, 1.015, 20.065], [-2.762, 1.053, 20.064], [-0.331, 3.621, 20.116], [-7.62, 1.086, 20.067], [-5.192, 3.651, 20.065]]}}], "notes_on_the_results": {"notes": ["the search could add or remove atoms at the chemical potentials given, as if from a reservoir, and the interface energy includes what that gained; had the two crystals been their only source, with pure elements left over, the same cells would give 1.51 J/m², or less if those elements reacted in turn"]}, "run_times": ["structure search with the learned potential PET-MAD (152 atoms): 774 s on 16 vCPUs (Intel Xeon).", "r²SCAN relaxation in our DFT code (152 atoms): 217 s on 16 vCPUs (AMD EPYC).", "r²SCAN single point in our DFT code (152 atoms): 1,239 s on 16 vCPUs (AMD EPYC)."]}